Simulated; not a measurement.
{"formula": "Y2CoCuC", "space_group": "P4/mmm", "property": "magnetic ground state among collinear orders", "method": {"name": "r²SCAN", "program": "dft", "known_error": "On metals of V to Ni other than oxides and halides in our tests, it told rightly whether a magnet has a net moment or is an antiferromagnet in 82 of 96, made strong magnets' net moments 14% too large on average, and gave moments to 13 of 22 that have no magnetic order. Its competing phases and elements may have used any of our builds. Put on one zero, their energies agreed within 0.13 meV per atom in nine of ten, but about one magnetic run in fifty ended in another state."}, "notes": ["The moments are spins alone, and a site's is that within a sphere whose radius is about 0.4 of its atom's shortest bond.", "r²SCAN puts the magnetic metals Cr, Fe and Co too low in energy beside many of their compounds, so one that has been made can seem unstable, most of all where that element is among its competing phases.", "Plain r²SCAN's moments in the antiferromagnetic metals that we tested were about right where the measured ones are large, but 1 to 2 μB too high where those are about 2 μB or less. Plain r²SCAN also gives moments, small or large, to many metals that have no magnetic order."], "caution": "Some of these results are doubtful; see the notes after them.", "values": {"magnetic_order": "antiferromagnetic", "kind_of_order_is_decided_in_this_method": true, "net_moment_μB_per_formula_unit": 0.0, "site_moments_μB": {"Co": [0.84, -0.84]}, "list_of_orders": [{"order": "the ground state's order (spins opposed in all of the Co–Co pairs at 3.57 Å and none at 4.94 Å)", "energy_meV_per_magnetic_atom": -9.4}, {"order": "spins opposed in all of the Co–Co pairs at 3.57 Å and 1/4 at 4.94 Å", "energy_meV_per_magnetic_atom": -7.3}, {"order": "spins opposed in all of the Co–Co pairs at 3.57 Å and half at 4.94 Å (0.6 μB on Co)", "energy_meV_per_magnetic_atom": -5.8}, {"order": "spins opposed in all of the Co–Co pairs at 3.57 Å and all at 4.94 Å (0.4 μB on Co)", "energy_meV_per_magnetic_atom": -0.6}, {"order": "no moments", "energy_meV_per_magnetic_atom": 0}]}, "structure": {"cell": {"a": 4.944, "c": 3.588}, "sites": [["Y", "2e", 0, 0.5, 0.5], ["Co", "1a", 0, 0, 0], ["Cu", "1c", 0.5, 0.5, 0], ["C", "1b", 0, 0, 0.5]], "relaxed_in": "r²SCAN", "starting_structure": "a calculated one from the Open Quantum Materials Database"}, "ground_state": {"method": "r²SCAN", "program": "dft", "energy_above_hull_meV_per_atom": 1}, "notes_on_the_results": {"notes": ["By their coarse meshes of k-points, the list's energies can be several meV off.", "Spins are opposed in all of the Co–Co pairs at 3.59 Å and in none at 4.94 Å. The spins form alternating (001) layers, 3.6 Å apart. DFT often gives a metal weak moments that the real one lacks, so this one's may not be real.", "This is the lowest state found from nine collinear starts. The list's distances and energies, per Co, are from rougher runs with fewer k-points, on the structure relaxed from parallel spins. With the two compared states relaxed and with the full k-points, this state lies 15.1 meV per Co below the state without moments."]}}